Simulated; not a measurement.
{"formula": "Sc(SH)S", "space_group": "Cmc2_1", "property": "spin–orbit splittings at the band edges", "method": {"name": "r²SCAN with spin–orbit coupling", "program": "dft", "known_error": "In our tests on 11 semiconductors with no atom heavier than tellurium, r²SCAN's split-off energies were typically 5% under the measured ones (in Carrier and Wei, arXiv:cond-mat/0403409), while its gaps are usually too narrow, and its spin splittings have had only one test against measurement (Sakano et al., arXiv:1205.3005)."}, "notes": ["The bands, and so the gap, were made self-consistent with spin–orbit coupling, with no atom moved.", "Coordinates of k are in the reciprocal axes of the conventional cell.", "The remaining notes are on the crystal's structure and ground state.", "The gap in r²SCAN+rVV10 is typically 20 to 30% too narrow, by our tests."], "structure": {"cell": {"a": 3.745, "b": 16.595, "c": 5.087}, "sites": [["Sc", "4a", 0, 0.1898, 0], ["H", "4a", 0, 0.4443, 0.2763], ["S", "4a", 0, 0.2002, 0.5011], ["S", "4a", 0, 0.4171, 0.5266]], "relaxed_in": "r²SCAN+rVV10", "starting_structure": "a calculated one, made by putting other elements into a structure from the Materials Project or the Crystallography Open Database and relaxing it with the learned potential PET-OMat"}, "values": {"r²SCAN_gap_without_the_coupling_eV": 1.62, "r²SCAN_gap_with_the_coupling_eV": 1.62, "valence_top_at": "zone-boundary point k = (0, 1, 0)", "conduction_bottom_at": "near k = (0.36, 0.99, 0)", "valence_spin_splitting_meV": 0, "valence_spin_splitting_coefficient_α_eV_Å": "under 0.05", "conduction_spin_splitting_meV": 0}, "ground_state": {"method": "r²SCAN+rVV10", "program": "dft", "energy_above_hull_meV_per_atom": 29, "magnetic_order": "none"}, "notes_on_the_results": {"notes": ["Without the coupling, neither edge is a threefold level that lies clear of the other bands, so no split-off energy is given.", "Spins at the valence edge: the band's two branches lie within 1 meV of each other. Near the zone-boundary point k = (0, 1, 0) they have no splitting that is linear in k, or one with a coefficient under 0.05 eV Å. The fit gives about 0.012, which is too small to be resolved here.", "Spins at the conduction edge: the band's two branches lie within 1 meV of each other. The edge is a valley away from the k-points at which time reversal makes them meet, so it has no linear coefficient."]}, "run_times": {"this_property": ["r²SCAN single point, 2 runs (8 atoms): 10 s (60 k-points) and 17 s (280 k-points) on 4 vCPUs (Intel Xeon).", "r²SCAN single point with band energies, 2 runs (8 atoms, 60 k-points): 10 s (bands at 10 k-points) and 24 s (bands at 83 k-points) on 4 vCPUs (Intel Xeon).", "r²SCAN+SOC single point with band energies (8 atoms, 60 k-points, with a search for the band edges over many further k-points): 15 s on 16 vCPUs (Intel Xeon).", "Together these used 8.1 vCPU-minutes."]}}